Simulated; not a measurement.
{"material": "amorphous Si₀.₆La₀.₄O₁.₈ on Ge", "family": "amorphous insulators on silicon, germanium and other cubic channels", "design": {"channel": "Ge", "host": "Si", "guest": "La", "share": 0.4, "nitrogen": 0}, "what": "one periodic stack of amorphous Si₀.₆La₀.₄O₁.₈ and Ge(001), with two interfaces", "formula": "La18Ge88O97Si27", "method": "A stack is periodic, with two abrupt interfaces on Ge(001), and has no native oxide, interlayer, hydrogen or fixed charge. The insulator has just enough extra anions to take the electrons of the faces' cut bonds. The insulator was melted and quenched between the faces by the learned potential PET-MAD, with every mass set to 25 u, under restraints that keep the channel whole, its back bonds free of anions, the anions apart and the film unpolarised. Then r²SCAN relaxed it for up to about eight steps at one k-point, with the channel's inner planes held, and lined up the two sides by the potentials at their atoms. The insulator's edges are medians over 6 cells of the glass alone, which PET-MAD quenched and r²SCAN relaxed. They are from PBE0 with 1/ε∞ of exact exchange, in one snapshot of PET-MAD's zero-point and 300 K vibrations. The channel's edges are HSE06's at r²SCAN's lattice, with the valence edge raised as spin–orbit coupling raises r²SCAN's. The code is our DFT code, but for the channel's lattice and spin–orbit shift and the glass's ε∞, which are VASP's.", "check_against_measurements": {"summary": "This method failed its check, against internal photoemission from one group on 12 channels and photoemission from seven groups on silicon. Between channels, a change in the insulator's conduction edge over the channel's valence edge was 0.68 eV off (root mean square), where 0.5 was allowed and predicting no change gives 0.70. A change of insulator was 0.69 eV off for electrons, against 0.64, and 0.87 for holes, against 0.92. Without silica, both were about twice as far off as predicting no change. Against internal photoemission, the conduction edges of insulators other than silica lay 0.5 eV too low on silicon, on average, and 0.5 eV too high on germanium. Barriers for holes were 0.7 eV too high on average, and Al₂O₃'s and HfO₂'s on silicon 0.9 to 2.3 eV too high. Nine of the alloy channels weren't compared, SiGe among them. The channel's gap, which the barrier for electrons subtracts, is unchecked, as are the density, the permittivity and the bonds.", "properties": {}}, "caveats": ["The potential feels no long-range field, and it sets where the ions near the interface end up, and so the interface's dipole. Melting eight pairs again in r²SCAN moved their mean barriers by up to 0.7 eV, and the standard errors leave that out.", "A stack has a gap if r²SCAN gives it over 0.3 eV at its one k-point. The others are averaged in, and the mean is unsound if they are the majority.", "By our own rule, a cell is partly crystallised if its cations' strongest Bragg peak is over half a perfect crystal's. Glassy ones have 0.15 to 0.4 of it, and some lie between.", "The hybrid's gaps of these glasses can miss those of real films by about 2 eV either way. Silica's is 9.9 eV against a measured 8.9 (Afanas'ev and Stesmans, 2000)."], "this_stack": {"electron_barrier_ev": 3.658, "hole_barrier_ev": 3.078, "r2scan_gap_at_one_k_point_ev": 0.896}, "mean_of_all_stacks": {"electron_barrier_ev": 3.525, "hole_barrier_ev": 3.211, "percent_with_a_gap": 100.0}, "partly_crystallised": false, "strongest_bragg_peak_of_the_cations": 0.167, "mean_atom_of_the_channel_faces": {"bonds_to_insulator_anions": 2.0, "bonds_to_insulator_cations": 0.0, "bonds_along_the_face": 0.0, "share_with_under_four_bonds": 0.0}, "largest_force_left_ev_angstrom": 0.123, "quench_ps": 13.8, "structure_from_learned_potential": {"lattice_angstrom": [[11.361, 0.0, 0.0], [0.0, 11.361, 0.0], [0.0, 0.0, 32.37]], "sites_fractional": [["Ge", 0.9742, 0.9888, 0.4387], ["Ge", 0.253, 0.2663, 0.434], ["Ge", 0.0092, 0.4936, 0.4305], ["Ge", 0.2445, 0.7814, 0.438], ["Ge", 0.4604, 0.9801, 0.4407], ["Ge", 0.7927, 0.2903, 0.444], ["Ge", 0.458, 0.4744, 0.4455], ["Ge", 0.7696, 0.7661, 0.4448], ["Ge", 0.1298, 0.3746, 0.3868], ["Ge", 0.37, 0.1242, 0.3947], ["Ge", 0.1179, 0.8893, 0.3921], ["Ge", 0.3647, 0.6269, 0.4005], ["Ge", 0.6237, 0.3817, 0.4018], ["Ge", 0.8687, 0.1341, 0.397], ["Ge", 0.618, 0.8722, 0.4016], ["Ge", 0.8759, 0.6326, 0.3962], ["Ge", 0.9975, 0.2455, 0.35], ["Ge", 0.2498, 0.0046, 0.3495], ["Ge", 0.0001, 0.7523, 0.351], ["Ge", 0.2543, 0.5071, 0.3499], ["Ge", 0.5052, 0.2514, 0.3541], ["Ge", 0.7435, 1.0, 0.3544], ["Ge", 0.4987, 0.7467, 0.3548], ["Ge", 0.7475, 0.5022, 0.3538], ["Ge", 0.125, 0.125, 0.3071], ["Ge", 0.375, 0.375, 0.3071], ["Ge", 0.125, 0.625, 0.3071], ["Ge", 0.375, 0.875, 0.3071], ["Ge", 0.625, 0.125, 0.3071], ["Ge", 0.875, 0.375, 0.3071], ["Ge", 0.625, 0.625, 0.3071], ["Ge", 0.875, 0.875, 0.3071], ["Ge", 0.0, 0.0, 0.2632], ["Ge", 0.25, 0.25, 0.2632], ["Ge", 0.0, 0.5, 0.2632], ["Ge", 0.25, 0.75, 0.2632], ["Ge", 0.5, 0.0, 0.2632], ["Ge", 0.75, 0.25, 0.2632], ["Ge", 0.5, 0.5, 0.2632], ["Ge", 0.75, 0.75, 0.2632], ["Ge", 0.125, 0.375, 0.2194], ["Ge", 0.375, 0.125, 0.2194], ["Ge", 0.125, 0.875, 0.2194], ["Ge", 0.375, 0.625, 0.2194], ["Ge", 0.625, 0.375, 0.2194], ["Ge", 0.875, 0.125, 0.2194], ["Ge", 0.625, 0.875, 0.2194], ["Ge", 0.875, 0.625, 0.2194], ["Ge", 0.0, 0.25, 0.1755], ["Ge", 0.25, 0.0, 0.1755], ["Ge", 0.0, 0.75, 0.1755], ["Ge", 0.25, 0.5, 0.1755], ["Ge", 0.5, 0.25, 0.1755], ["Ge", 0.75, 0.0, 0.1755], ["Ge", 0.5, 0.75, 0.1755], ["Ge", 0.75, 0.5, 0.1755], ["Ge", 0.125, 0.125, 0.1316], ["Ge", 0.375, 0.375, 0.1316], ["Ge", 0.125, 0.625, 0.1316], ["Ge", 0.375, 0.875, 0.1316], ["Ge", 0.625, 0.125, 0.1316], ["Ge", 0.875, 0.375, 0.1316], ["Ge", 0.625, 0.625, 0.1316], ["Ge", 0.875, 0.875, 0.1316], ["Ge", 0.0027, 0.9968, 0.0915], ["Ge", 0.2583, 0.2423, 0.0864], ["Ge", 0.009, 0.4926, 0.0864], ["Ge", 0.2591, 0.7434, 0.0866], ["Ge", 0.5039, 0.9951, 0.0867], ["Ge", 0.753, 0.2476, 0.0864], ["Ge", 0.5069, 0.4955, 0.0857], ["Ge", 0.7627, 0.7395, 0.0915], ["Ge", 0.1369, 0.3673, 0.042], ["Ge", 0.3823, 0.1158, 0.0399], ["Ge", 0.1305, 0.8773, 0.0502], ["Ge", 0.3897, 0.624, 0.0401], ["Ge", 0.6342, 0.3701, 0.0397], ["Ge", 0.8845, 0.1181, 0.0473], ["Ge", 0.6396, 0.8625, 0.051], ["Ge", 0.8912, 0.6273, 0.0456], ["Ge", 0.0284, 0.2133, 0.0036], ["Ge", 0.2286, 0.0048, 0.0016], ["Ge", 0.0029, 0.7729, 0.0036], ["Ge", 0.2885, 0.4691, 0.0002], ["Ge", 0.4932, 0.2555, 0.9954], ["Ge", 0.7829, 0.9648, 0.0093], ["Ge", 0.5494, 0.7308, 0.0011], ["Ge", 0.7533, 0.5222, 0.0032], ["La", 0.528, 0.7761, 0.7891], ["O", 0.5758, 0.139, 0.5544], ["O", 0.3746, 0.2714, 0.7037], ["O", 0.128, 0.915, 0.8972], ["O", 0.8769, 0.3928, 0.6071], ["Si", 0.6303, 0.9073, 0.9348], ["O", 0.062, 0.8411, 0.583], ["O", 0.3482, 0.8812, 0.4633], ["O", 0.2355, 0.8635, 0.6773], ["O", 0.875, 0.879, 0.4591], ["O", 0.6817, 0.0147, 0.616], ["La", 0.6481, 0.8969, 0.6723], ["Si", 0.6253, 0.0535, 0.7573], ["O", 0.8235, 0.6796, 0.852], ["O", 0.9602, 0.5984, 0.7881], ["O", 0.1442, 0.2194, 0.4692], ["O", 0.1179, 0.3894, 0.5861], ["O", 0.7932, 0.3463, 0.9079], ["Si", 0.1176, 0.928, 0.6967], ["O", 0.1345, 0.7646, 0.4789], ["Si", 0.5352, 0.1377, 0.9025], ["O", 0.2934, 0.1349, 0.7983], ["O", 0.2084, 0.2873, 0.8718], ["O", 0.5411, 0.3346, 0.7625], ["O", 0.6475, 0.6206, 0.981], ["O", 0.5066, 0.5089, 0.4947], ["O", 0.3558, 0.6633, 0.7547], ["Si", 0.7102, 0.33, 0.8685], ["O", 0.1697, 0.0353, 0.6177], ["O", 0.204, 0.0746, 0.5307], ["La", 0.731, 0.5957, 0.7049], ["Si", 0.7258, 0.6511, 0.5415], ["O", 0.1395, 0.0682, 0.7025], ["O", 0.6945, 0.2529, 0.6073], ["Si", 0.3386, 0.7964, 0.6496], ["O", 0.7367, 0.6716, 0.7759], ["O", 0.698, 0.4042, 0.6678], ["O", 0.7987, 0.3258, 0.8285], ["O", 0.6805, 0.9539, 0.5227], ["O", 0.3875, 0.362, 0.9801], ["O", 0.4308, 0.5267, 0.8261], ["La", 0.9616, 0.6868, 0.6282], ["O", 0.8604, 0.4846, 0.9651], ["O", 0.5253, 0.4307, 0.5813], ["O", 0.7447, 0.0965, 0.7821], ["Si", 0.9693, 0.5346, 0.7413], ["La", 0.615, 0.3561, 0.5275], ["O", 0.5155, 0.0969, 0.7875], ["La", 0.8597, 0.9078, 0.5405], ["O", 0.551, 0.6997, 0.717], ["O", 0.3851, 0.9147, 0.8092], ["O", 0.4522, 0.9394, 0.5488], ["Si", 0.9043, 0.3744, 0.9373], ["O", 0.7648, 0.2526, 0.4945], ["La", 0.4244, 0.2876, 0.8255], ["O", 0.2663, 0.9046, 0.9618], ["O", 0.311, 0.7709, 0.6023], ["Si", 0.5125, 0.5447, 0.8655], ["O", 0.9087, 0.3978, 0.4573], ["O", 0.7181, 0.8132, 0.9119], ["Si", 0.7069, 0.7532, 0.8665], ["O", 0.5308, 0.8296, 0.9587], ["Si", 0.4237, 0.3662, 0.7371], ["O", 0.9616, 0.2478, 0.7746], ["Si", 0.0536, 0.9533, 0.6132], ["O", 0.2664, 0.6426, 0.5223], ["O", 0.7683, 0.743, 0.6615], ["Si", 0.6144, 0.1312, 0.6036], ["O", 0.5901, 0.6662, 0.8637], ["O", 0.6245, 0.9135, 0.7498], ["O", 0.9644, 0.1729, 0.8529], ["O", 0.6355, 0.1126, 0.7122], ["O", 0.51, 0.0658, 0.4824], ["La", 0.2624, 0.8882, 0.5434], ["O", 0.5456, 0.1983, 0.9481], ["Si", 0.8551, 0.6879, 0.8018], ["La", 0.1841, 0.0765, 0.8601], ["O", 0.6349, 0.2066, 0.8721], ["O", 0.8217, 0.7211, 0.5706], ["O", 0.1078, 0.5299, 0.472], ["Si", 0.1176, 0.3933, 0.8758], ["O", 0.3733, 0.0069, 0.7329], ["O", 0.7058, 0.9969, 0.9635], ["Si", 0.2812, 0.5811, 0.9111], ["O", 0.1299, 0.1129, 0.9796], ["O", 0.3657, 0.6691, 0.6707], ["Si", 0.1336, 0.6376, 0.5059], ["O", 0.0194, 0.899, 0.6603], ["La", 0.9554, 0.4279, 0.5372], ["O", 0.0575, 0.9821, 0.8102], ["La", 0.3437, 0.0695, 0.6684], ["O", 0.1518, 0.3346, 0.6626], ["Si", 0.0987, 0.1419, 0.5089], ["O", 0.4482, 0.8872, 0.6547], ["O", 0.8903, 0.8704, 0.9876], ["O", 0.0825, 0.7517, 0.9575], ["O", 0.6046, 0.4301, 0.8672], ["Si", 0.7861, 0.328, 0.6376], ["O", 0.0102, 0.0354, 0.4898], ["O", 0.8634, 0.2429, 0.6678], ["La", 0.2148, 0.5761, 0.7959], ["O", 0.4514, 0.4886, 0.7101], ["La", 0.4866, 0.3655, 0.6426], ["O", 0.0788, 0.8642, 0.7387], ["O", 0.0328, 0.6207, 0.5396], ["O", 0.1475, 0.7577, 0.8073], ["O", 0.8566, 0.4472, 0.7393], ["La", 0.7694, 0.2681, 0.7345], ["O", 0.9187, 0.819, 0.796], ["O", 0.3166, 0.4616, 0.6217], ["O", 0.9295, 0.2578, 0.9644], ["O", 0.2627, 0.7218, 0.9096], ["O", 0.0977, 0.4737, 0.7439], ["O", 0.3124, 0.3816, 0.7692], ["La", 0.1497, 0.2724, 0.7321], ["O", 0.496, 0.1598, 0.6301], ["O", 0.4213, 0.5495, 0.9051], ["O", 0.7594, 0.5118, 0.5352], ["Si", 0.1759, 0.4451, 0.6282], ["O", 0.5958, 0.6731, 0.5582], ["O", 0.4109, 0.1539, 0.8805], ["O", 0.0267, 0.4056, 0.9142], ["La", 0.8528, 0.004, 0.8299], ["La", 0.4154, 0.599, 0.5669], ["O", 0.6872, 0.8596, 0.8347], ["O", 0.0328, 0.3933, 0.8345], ["O", 0.1083, 0.564, 0.6403], ["Si", 0.0624, 0.8539, 0.7883], ["Si", 0.5544, 0.0143, 0.5278], ["O", 0.3602, 0.3545, 0.4597], ["Si", 0.9419, 0.2841, 0.8223], ["O", 0.2328, 0.5272, 0.9539], ["O", 0.9427, 0.6284, 0.7054], ["Si", 0.1804, 0.8263, 0.9304], ["O", 0.0172, 0.2227, 0.5381], ["O", 0.5699, 0.9985, 0.9027], ["O", 0.7485, 0.7167, 0.4954], ["Si", 0.3831, 0.0311, 0.7811], ["La", 0.0333, 0.2181, 0.6141], ["O", 0.9436, 0.0303, 0.5967], ["Si", 0.4263, 0.6324, 0.7134], ["O", 0.1976, 0.5183, 0.8747]]}, "structure_after_r2scan": {"lattice_angstrom": [[11.361, 0.0, 0.0], [0.0, 11.361, 0.0], [0.0, 0.0, 32.37]], "sites_fractional": [["Ge", 0.9735, 0.9884, 0.437], ["Ge", 0.2468, 0.2681, 0.4309], ["Ge", 0.9935, 0.4893, 0.4272], ["Ge", 0.2479, 0.7794, 0.4358], ["Ge", 0.4565, 0.9833, 0.437], ["Ge", 0.7788, 0.2857, 0.4397], ["Ge", 0.4601, 0.468, 0.4446], ["Ge", 0.7643, 0.7725, 0.4411], ["Ge", 0.1244, 0.3776, 0.385], ["Ge", 0.3643, 0.1253, 0.3924], ["Ge", 0.1164, 0.8856, 0.3917], ["Ge", 0.3672, 0.6237, 0.401], ["Ge", 0.6182, 0.3808, 0.3988], ["Ge", 0.8685, 0.1334, 0.3957], ["Ge", 0.6152, 0.8763, 0.3993], ["Ge", 0.8689, 0.6345, 0.3946], ["Ge", 0.9964, 0.2444, 0.3486], ["Ge", 0.2464, 0.0016, 0.3483], ["Ge", 0.9983, 0.7505, 0.35], ["Ge", 0.2548, 0.5079, 0.3492], ["Ge", 0.5024, 0.2499, 0.3521], ["Ge", 0.7443, 1.0, 0.3529], ["Ge", 0.4976, 0.7458, 0.3537], ["Ge", 0.745, 0.5008, 0.352], ["Ge", 0.125, 0.125, 0.3071], ["Ge", 0.375, 0.375, 0.3071], ["Ge", 0.125, 0.625, 0.3071], ["Ge", 0.375, 0.875, 0.3071], ["Ge", 0.625, 0.125, 0.3071], ["Ge", 0.875, 0.375, 0.3071], ["Ge", 0.625, 0.625, 0.3071], ["Ge", 0.875, 0.875, 0.3071], ["Ge", 0.0, 0.0, 0.2632], ["Ge", 0.25, 0.25, 0.2632], ["Ge", 0.0, 0.5, 0.2632], ["Ge", 0.25, 0.75, 0.2632], ["Ge", 0.5, 0.0, 0.2632], ["Ge", 0.75, 0.25, 0.2632], ["Ge", 0.5, 0.5, 0.2632], ["Ge", 0.75, 0.75, 0.2632], ["Ge", 0.125, 0.375, 0.2194], ["Ge", 0.375, 0.125, 0.2194], ["Ge", 0.125, 0.875, 0.2194], ["Ge", 0.375, 0.625, 0.2194], ["Ge", 0.625, 0.375, 0.2194], ["Ge", 0.875, 0.125, 0.2194], ["Ge", 0.625, 0.875, 0.2194], ["Ge", 0.875, 0.625, 0.2194], ["Ge", 0.0, 0.25, 0.1755], ["Ge", 0.25, 0.0, 0.1755], ["Ge", 0.0, 0.75, 0.1755], ["Ge", 0.25, 0.5, 0.1755], ["Ge", 0.5, 0.25, 0.1755], ["Ge", 0.75, 0.0, 0.1755], ["Ge", 0.5, 0.75, 0.1755], ["Ge", 0.75, 0.5, 0.1755], ["Ge", 0.125, 0.125, 0.1316], ["Ge", 0.375, 0.375, 0.1316], ["Ge", 0.125, 0.625, 0.1316], ["Ge", 0.375, 0.875, 0.1316], ["Ge", 0.625, 0.125, 0.1316], ["Ge", 0.875, 0.375, 0.1316], ["Ge", 0.625, 0.625, 0.1316], ["Ge", 0.875, 0.875, 0.1316], ["Ge", 0.9994, 0.9993, 0.0914], ["Ge", 0.2554, 0.2444, 0.0861], ["Ge", 0.0065, 0.4947, 0.0865], ["Ge", 0.2569, 0.7454, 0.0869], ["Ge", 0.5012, 0.9975, 0.087], ["Ge", 0.7502, 0.25, 0.0867], ["Ge", 0.5042, 0.4977, 0.0856], ["Ge", 0.7604, 0.7422, 0.0914], ["Ge", 0.1313, 0.3688, 0.041], ["Ge", 0.379, 0.1179, 0.0391], ["Ge", 0.1265, 0.8784, 0.0501], ["Ge", 0.3852, 0.626, 0.0392], ["Ge", 0.6301, 0.3723, 0.0395], ["Ge", 0.8787, 0.1199, 0.0466], ["Ge", 0.6354, 0.8646, 0.0506], ["Ge", 0.8887, 0.6302, 0.045], ["Ge", 0.0217, 0.2154, 0.0026], ["Ge", 0.223, 0.0079, 0.0019], ["Ge", 0.9969, 0.7783, 0.003], ["Ge", 0.2821, 0.4717, 0.9997], ["Ge", 0.4873, 0.2609, 0.9954], ["Ge", 0.7774, 0.9665, 0.0086], ["Ge", 0.5457, 0.7325, 0.0008], ["Ge", 0.7476, 0.5256, 0.0038], ["La", 0.5109, 0.7789, 0.7873], ["O", 0.564, 0.1417, 0.5508], ["O", 0.3567, 0.2774, 0.7018], ["O", 0.1238, 0.9206, 0.8975], ["O", 0.8479, 0.378, 0.5983], ["Si", 0.6194, 0.9119, 0.9345], ["O", 0.0412, 0.8553, 0.5793], ["O", 0.348, 0.8827, 0.4591], ["O", 0.2072, 0.8723, 0.6742], ["O", 0.873, 0.8796, 0.4569], ["O", 0.6542, 0.0132, 0.6127], ["La", 0.6241, 0.898, 0.6699], ["Si", 0.6024, 0.0616, 0.754], ["O", 0.8059, 0.685, 0.8496], ["O", 0.9397, 0.6057, 0.7856], ["O", 0.132, 0.2229, 0.4642], ["O", 0.1038, 0.3958, 0.5852], ["O", 0.7828, 0.3519, 0.9077], ["Si", 0.0917, 0.9411, 0.6938], ["O", 0.1436, 0.7629, 0.4782], ["Si", 0.5267, 0.1453, 0.9025], ["O", 0.2747, 0.1373, 0.8001], ["O", 0.1954, 0.295, 0.8704], ["O", 0.5248, 0.3426, 0.7598], ["O", 0.644, 0.6238, 0.9802], ["O", 0.519, 0.4927, 0.4926], ["O", 0.3412, 0.6659, 0.7541], ["Si", 0.6993, 0.3362, 0.8684], ["O", 0.1504, 0.0451, 0.6135], ["O", 0.2038, 0.0894, 0.5268], ["La", 0.7123, 0.6013, 0.7016], ["Si", 0.7211, 0.6601, 0.5365], ["O", 0.1132, 0.0818, 0.698], ["O", 0.6643, 0.2508, 0.6088], ["Si", 0.3121, 0.8027, 0.6477], ["O", 0.7165, 0.6775, 0.7731], ["O", 0.6815, 0.4127, 0.6635], ["O", 0.7855, 0.3358, 0.8278], ["O", 0.6645, 0.9566, 0.5152], ["O", 0.3814, 0.3661, 0.9794], ["O", 0.417, 0.5285, 0.8257], ["La", 0.9456, 0.7015, 0.6265], ["O", 0.8544, 0.4833, 0.9664], ["O", 0.5073, 0.4341, 0.5797], ["O", 0.7228, 0.1034, 0.7787], ["Si", 0.951, 0.5446, 0.7386], ["La", 0.6332, 0.3631, 0.5332], ["O", 0.4935, 0.1054, 0.7844], ["La", 0.8439, 0.9275, 0.5379], ["O", 0.531, 0.7054, 0.7125], ["O", 0.3732, 0.9173, 0.8074], ["O", 0.4401, 0.9426, 0.5447], ["Si", 0.8953, 0.3761, 0.9369], ["O", 0.7408, 0.2425, 0.4885], ["La", 0.4086, 0.2925, 0.8245], ["O", 0.2605, 0.9067, 0.9625], ["O", 0.2894, 0.7754, 0.5999], ["Si", 0.4994, 0.548, 0.8647], ["O", 0.8942, 0.3924, 0.4536], ["O", 0.7046, 0.8184, 0.9103], ["Si", 0.6906, 0.7588, 0.865], ["O", 0.5225, 0.8326, 0.9591], ["Si", 0.4057, 0.3731, 0.7353], ["O", 0.9448, 0.2587, 0.7729], ["Si", 0.0328, 0.9659, 0.6099], ["O", 0.277, 0.6105, 0.5097], ["O", 0.7481, 0.7462, 0.6566], ["Si", 0.5861, 0.1297, 0.6009], ["O", 0.5744, 0.6713, 0.8624], ["O", 0.5995, 0.9216, 0.7468], ["O", 0.9491, 0.1818, 0.8512], ["O", 0.6128, 0.1219, 0.709], ["O", 0.4945, 0.0729, 0.4786], ["La", 0.2479, 0.9031, 0.542], ["O", 0.5416, 0.2056, 0.9481], ["Si", 0.8344, 0.6949, 0.7993], ["La", 0.1604, 0.0849, 0.8595], ["O", 0.628, 0.2105, 0.8717], ["O", 0.8163, 0.7374, 0.5633], ["O", 0.0846, 0.5303, 0.4697], ["Si", 0.1051, 0.4012, 0.8746], ["O", 0.3398, 0.0148, 0.7328], ["O", 0.6978, 0.9989, 0.9633], ["Si", 0.2707, 0.5845, 0.9109], ["O", 0.1232, 0.114, 0.9794], ["O", 0.3354, 0.6775, 0.6705], ["Si", 0.1397, 0.6316, 0.502], ["O", 0.9947, 0.9129, 0.6567], ["La", 0.9605, 0.4388, 0.534], ["O", 0.0345, 0.9884, 0.8096], ["La", 0.3205, 0.0771, 0.668], ["O", 0.1353, 0.3446, 0.6612], ["Si", 0.0932, 0.1495, 0.5057], ["O", 0.4215, 0.8935, 0.6532], ["O", 0.8852, 0.8747, 0.9861], ["O", 0.0759, 0.7559, 0.957], ["O", 0.593, 0.4347, 0.867], ["Si", 0.7644, 0.3275, 0.6347], ["O", 0.0093, 0.0362, 0.4881], ["O", 0.845, 0.2488, 0.6656], ["La", 0.1947, 0.5842, 0.7946], ["O", 0.4306, 0.4945, 0.7071], ["La", 0.467, 0.3664, 0.6407], ["O", 0.0481, 0.8815, 0.7357], ["O", 0.0512, 0.6235, 0.5399], ["O", 0.1267, 0.7668, 0.8019], ["O", 0.8399, 0.4552, 0.7354], ["La", 0.7506, 0.2757, 0.7326], ["O", 0.8957, 0.8267, 0.7933], ["O", 0.3006, 0.4733, 0.6203], ["O", 0.9247, 0.2565, 0.9621], ["O", 0.2557, 0.7256, 0.9096], ["O", 0.0801, 0.4849, 0.7415], ["O", 0.2949, 0.3871, 0.7676], ["La", 0.1314, 0.2831, 0.7304], ["O", 0.4637, 0.1597, 0.6243], ["O", 0.4103, 0.552, 0.9047], ["O", 0.7688, 0.5248, 0.5315], ["Si", 0.1603, 0.4551, 0.6271], ["O", 0.5917, 0.6692, 0.5553], ["O", 0.4025, 0.1652, 0.8811], ["O", 0.0151, 0.4113, 0.9132], ["La", 0.8286, 0.0133, 0.8276], ["La", 0.4065, 0.6012, 0.5635], ["O", 0.6706, 0.8655, 0.8333], ["O", 0.0204, 0.4017, 0.8331], ["O", 0.0871, 0.5716, 0.638], ["Si", 0.0382, 0.8634, 0.7854], ["Si", 0.5409, 0.0195, 0.5233], ["O", 0.3516, 0.3577, 0.456], ["Si", 0.9275, 0.2936, 0.8209], ["O", 0.2233, 0.5288, 0.9535], ["O", 0.9239, 0.6389, 0.7027], ["Si", 0.175, 0.8308, 0.9304], ["O", 0.0103, 0.2295, 0.5344], ["O", 0.558, 0.0051, 0.9035], ["O", 0.7264, 0.7169, 0.4888], ["Si", 0.3626, 0.0353, 0.7806], ["La", 0.0148, 0.2283, 0.613], ["O", 0.9234, 0.0449, 0.5938], ["Si", 0.4055, 0.6383, 0.7113], ["O", 0.1849, 0.5259, 0.8741]]}, "definitions": "The barrier for holes is the channel's valence edge less the insulator's, and that for electrons is the insulator's conduction edge less the channel's. By our own rule, the glass's valence edge passes over one filled level for every 20 anions, which in oxides usually puts it 0.2 to 0.7 eV under the highest, and with nitrogen can put it further. Its conduction edge passes over up to as many empty levels that are spread over fewer than ten atoms.", "run_times": ["r²SCAN and HSE06 on the channel's crystal in our DFT code (8 atoms): 44 s on 16 vCPUs (Intel Xeon).", "melt, quench and vibrations of the glass with PET-MAD, 6 runs (112 atoms): 1,949 to 2,708 s each on 4 vCPUs (AMD EPYC).", "r²SCAN relaxation of the glass in our DFT code, 6 runs (112 atoms): 209 to 543 s each on 16 vCPUs (AMD EPYC).", "levels of the glass in our DFT code, once with HSE06 and twice with dielectric-dependent PBE0, 6 runs (112 atoms): 307 to 638 s each on 16 vCPUs (AMD EPYC).", "melt and quench of the insulator on the channel with PET-MAD, 10 runs (230 atoms): 713 to 1,397 s each on 16 vCPUs (AMD EPYC).", "r²SCAN relaxation of the stack in our DFT code, 10 runs (230 atoms): 295 to 746 s each on 16 vCPUs (AMD EPYC, Intel Xeon)."]}